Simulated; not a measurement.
{"formula": "Ti2PdBi", "space_group": "P-3m1", "property": "relaxed structure and formation energy", "method": {"name": "r²SCAN+rVV10", "program": "our DFT code", "known_error": "On layered crystals in our tests, it missed measured formation enthalpies by 0.08 eV per atom and volumes by 1.9% on average. Its competing phases and elements may have used any of our builds. Put on one zero, their energies agreed within 0.13 meV per atom in nine of ten, but about one magnetic run in fifty ended in another state."}, "notes": ["The values with spin–orbit coupling rest on a further run, with no atom moved and the spins started along c. All the others leave it out. In our tests on six compounds, our DFT code and VASP differed by 0.01 eV per atom on average in the coupling's effect on the formation energy.", "The hull is built from a list of measured and predicted phases of these elements, in the same method. Most of those were relaxed by a learned potential and then loosely by DFT, which in a few left the potential's cell as it was.", "In our tests the cohesive energies of 22 transition metals missed by 0.4 eV per atom on average, and a compound carries its elements' errors in proportion.", "Without spin–orbit coupling, which lowers free atoms of Tl, Pb, Bi and Po, the cohesive energy is too high.", "The states at the Fermi level are averaged over about 0.1 eV.", "A label such as Ti1 counts that element's sites, in the structure's order.", "Our list of phases has no other structure of this formula, so none was compared.", "r²SCAN+rVV10 can give a metal moments that are too large, or that the real one lacks, and can choose the wrong order."], "caution": "Some of these results are doubtful; see the notes after them.", "values": {"formation_energy_eV_per_atom": -0.344, "energy_above_hull_meV_per_atom": 69, "cohesive_energy_eV_per_atom": 4.55, "band_gap_eV": 0.0, "states_at_fermi_level_per_eV_per_atom": 0.62, "unenhanced_sommerfeld_coefficient_mJ_per_K2_per_mol_of_atoms": 1.46, "density_g_per_cm3": 8.17, "volume_Å3_per_atom": 20.88, "magnetic_order": "antiferromagnetic", "kind_of_order_is_decided_in_this_method": false, "net_moment_μB_per_formula_unit": 0.0, "formation_energy_with_spin_orbit_eV_per_atom": -0.326, "band_gap_with_spin_orbit_eV": 0.0, "states_at_fermi_level_with_spin_orbit_per_eV_per_atom": 0.61, "dimensions_of_bonding": 2, "is_polar": false, "nearest_neighbours_Å": {"Ti–Pd": 2.59, "Pd–Bi": 2.87}, "neighbours": {"Ti1": "3 Pd at 2.67 Å, 7 Ti (3 at 2.78, 1 at 2.95 and 3 at 3.21 Å) and 3 Bi at 3.23 Å", "Ti2": "4 Pd (1 at 2.59 and 3 at 3.09 Å), 9 Ti (3 at 2.73, 3 at 2.78 and 3 at 3.21 Å) and 1 Bi at 2.97 Å", "Pd": "7 Ti (1 at 2.59, 3 at 2.67 and 3 at 3.09 Å) and 3 Bi at 2.87 Å", "Bi": "3 Pd at 2.87 Å and 4 Ti (1 at 2.97 and 3 at 3.23 Å)"}, "shortest_distances_of_other_pairs_Å": {"Bi–Bi": 3.84}, "lowest_mixture_of_other_formulas": [{"formula": "Ti5Bi4", "space_group": "I4/m", "share_of_atoms": 0.562, "formation_energy_eV_per_atom": -0.269, "structure_is_from": "Alexandria"}, {"formula": "Ti2Pd3", "space_group": "Cmcm", "share_of_atoms": 0.391, "formation_energy_eV_per_atom": -0.616, "structure_is_from": "the Materials Project"}, {"formula": "Ti2Pd", "space_group": "I4/mmm", "share_of_atoms": 0.047, "formation_energy_eV_per_atom": -0.453, "structure_is_from": "the Materials Project"}], "energy_above_that_mixture_meV_per_atom": 69}, "structure": {"cell": {"a": 4.467, "c": 9.667}, "sites": [["Ti", "2c", 0, 0, 0.1525], ["Ti", "2d", "1/3", "2/3", 0.046], ["Pd", "2d", "1/3", "2/3", 0.7779], ["Bi", "2d", "1/3", "2/3", 0.3532]], "relaxed_in": "r²SCAN+rVV10", "before_relaxation": {"source": "a calculated one from the Alexandria database", "space_group": "P-3m1", "cell": {"a": 4.508, "c": 9.695}, "sites": [["Ti", "2c", 0, 0, 0.1505], ["Ti", "2d", "1/3", "2/3", 0.0451], ["Pd", "2d", "1/3", "2/3", 0.7773], ["Bi", "2d", "1/3", "2/3", 0.3551]]}}, "notes_on_the_results": {"notes": ["DFT reaches this structure both by itself and after a learned potential has taken the relaxation's first steps. No distortion of lower symmetry was looked for, except any that an order of spins or orbitals brings, so the crystal may be unstable against one.", "The strongest bonds, judged by their lengths, form layers, and the shortest contact between those is Bi–Bi at 3.84 Å.", "The formation energy is relative to ω-Ti (lower in r²SCAN+rVV10 than its usual form), fcc Pd (ferromagnetic in r²SCAN+rVV10, unlike the real metal; the moments lower that metal by about 10 meV per Pd atom) and rhombohedral Bi.", "The magnetic order is undecided, since the lowest states are too close to rank with confidence."]}, "run_times": {"relaxation_and_ground_state": ["The learned potential PET-MAD, first guess at the structure, which DFT may not use (8 atoms): 14 s on 4 vCPUs (AMD EPYC).", "Our DFT code, r²SCAN+rVV10 single point, 5 runs (8 atoms): from 7 s (300 k-points, light settings) to 17 s (300 k-points, spin-polarised, light settings) on 4 vCPUs, summing to 67 s.", "Our DFT code, r²SCAN+rVV10 single point, 9 runs (spin-polarised, light settings): from 6 s (8 atoms, 400 k-points) to 69 s (32 atoms, 144 k-points) on 16 vCPUs, summing to 3.5 min.", "Our DFT code, r²SCAN+rVV10 relaxation, 5 runs (spin-polarised): from 8 s (8 atoms, 108 k-points, 4 steps) to 44 s (16 atoms, 288 k-points, 4 steps) on 16 vCPUs (AMD EPYC), summing to 1.7 min.", "Our DFT code, r²SCAN+rVV10 single point with band energies (16 atoms, 288 k-points, bands at 111 k-points, spin-polarised): 49 s on 16 vCPUs (Intel Xeon).", "Our DFT code, r²SCAN+rVV10 single point with density of states (16 atoms, 98 k-points, 784-point k-mesh for the density of states, spin-polarised): 22 s on 16 vCPUs (AMD EPYC).", "Our DFT code, r²SCAN+rVV10+SOC single point with density of states (16 atoms, 98 k-points, 784-point k-mesh for the density of states): 73 s on 16 vCPUs (AMD EPYC).", "Together these used 2.1 vCPU-hours."]}}